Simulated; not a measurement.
{"formula": "CuZn2Ga", "space_group": "P4/mmm", "property": "orbital make-up of the electronic states", "method": {"name": "r²SCAN, with Löwdin's projections of the states", "program": "our DFT code", "known_error": "In our tests on 61 crystals, our DFT code and VASP agreed within 0.05 eV on a centre and 1 point on a share nine times in ten, but another choice of orbitals often changes a share by 10 to 60% of itself, and typically moves a centre by 0.1 eV, or by 0.3 for an early metal's d and 0.7 for a metal's p."}, "notes": ["Our DFT code projects the states on free atoms' orbitals, made orthogonal by Löwdin's method, and our own script averages over energy, so counts and shares are approximate.", "A shell's centre is the mean energy of the middle 80% of its filled states, over all its element's atoms, and its marks are the means around their 10% and 90% points. Its count includes its share of the bonds, so a formally empty shell has one too.", "In our tests against measurement (in arXiv:1505.05245 and arXiv:2007.11150), r²SCAN put the d states of Zn and Cd 1.6 to 3.2 eV too high.", "Energies are from the Fermi level, and states are counted down to −12 eV, or −17 for Zn 3d, Ga 4s and Ga 4p. A shell may have gaps between its marks, so its centre is a mean and needn't be a level. Weight in a distant band can pull a mark far out, and the centre too.", "Densities of states are of both spins, and are converged to about 5%, except beside narrow peaks and in dips. Those at the Fermi level are averaged over about 0.1 eV, so beside a steep edge they take in its tail."], "caution": "Some of these results are doubtful; see the notes after them.", "structure": {"cell": {"a": 3.31, "c": 5.153}, "sites": [["Cu", "1a", 0, 0, 0], ["Zn", "2h", 0.5, 0.5, 0.2408], ["Ga", "1b", 0, 0, 0.5]], "relaxed_in": "r²SCAN", "starting_structure": "a calculated one from the Alexandria database"}, "values": {"filled_shells": {"Cu 3d": {"electrons_per_atom": 9.8, "centre_eV": -3.62, "lower_mark_eV": -4.6, "upper_mark_eV": -2.8}, "Zn 3d": {"electrons_per_atom": 10.0, "centre_eV": -7.99, "lower_mark_eV": -8.5, "upper_mark_eV": -7.5}, "Ga 4s": {"electrons_per_atom": 1.6, "centre_eV": -6.57, "lower_mark_eV": -10.5, "upper_mark_eV": -1.6}, "Ga 4p": {"electrons_per_atom": 3.0, "centre_eV": -4.29, "lower_mark_eV": -8.8, "upper_mark_eV": -0.8}}, "states_at_the_fermi_level_per_eV_per_atom": 0.27, "mean_states_per_eV_per_atom_in_ranges_from_the_fermi_level": {"−1.5 to 0 eV": 0.25, "−0.3 to 0 eV": 0.25, "0 to 0.3 eV": 0.27, "0 to 1.5 eV": 0.25}, "shares_at_the_fermi_level_percent": {"Ga 4p": 41, "Cu 3d": 9, "Ga 4s": 7, "Zn 3d": 2, "the rest": 40}, "states_at_the_fermi_level_per_eV_per_atom_of_its_element": {"Cu 3d": 0.095, "Zn 3d": 0.011, "Ga 4s": 0.076, "Ga 4p": 0.44}}, "ground_state": {"method": "r²SCAN", "program": "our DFT code", "energy_above_hull_meV_per_atom": 97, "magnetic_order": "none"}, "notes_on_the_results": {"notes": ["Within 1.5 eV of the Fermi level the density of states, per eV and atom and averaged over about 0.1 eV, is highest (0.32) at the lower end of that range. Within 1.5 eV of the Fermi level it is lowest (0.20) at −0.55 eV.", "The rest of the states lies in shells that aren't named, such as most elements' outer s, or in no orbital, as between the atoms. At the Fermi level it is so large that the named shells are a poor description. Most metals' empty p shells aren't projected on, so their neighbours' counts and shares take in part of that weight."]}, "run_times": {"this_property": ["Our DFT code, r²SCAN single point with density of states (4 atoms, 847 k-points, 5,200-point k-mesh for the density of states): 23 s on 4 vCPUs (Intel Xeon)."]}}